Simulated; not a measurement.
{"formula": "Ba6SbB3S12", "space_group": "P2_1/c", "property": "relaxed structure and ground state", "method": {"name": "r²SCAN0", "program": "dft", "in_general": "The crystal is relaxed with density functional theory in a plane-wave PAW code, using r²SCAN0, a hybrid of r²SCAN with a quarter of exact exchange, with spin. DFT starts from a learned potential's guess (PET-MAD or PET-OMat) where that lies near the starting structure, and from the starting structure too where the guess goes far. A few collinear magnetic orders are tried wherever a moment survives, and the relaxation keeps the starting symmetry unless such an order lowers it. All this is at 0 K, for perfectly ordered crystals, without zero-point energy, spin–orbit coupling, a Hubbard U or long-range dispersion forces. Here r²SCAN relaxes each crystal first and searches its magnetic orders. r²SCAN0 then relaxes it again on a coarser k-mesh, and its energy is corrected to the usual mesh by the change that r²SCAN shows between the two. In HSE06, where we tested it, that leaves an error of about 2 meV per atom in an insulator, and up to 20 in a metal. Where both functionals give a crystal no moments and a gap of over 0.15 eV, and r²SCAN shows that the coarser mesh displaces its structure, that is corrected in the same way.", "caveats": ["Here k is in the reciprocal axes of the conventional cell. r²SCAN0 is meant for wide gaps. In our tests, those that it put under 5 eV were 0.8 eV too wide on average."]}, "structure": {"cell": {"a": 12.965, "b": 21.185, "c": 8.491, "beta": 101.91}, "sites": [["Ba", "4e", 0.0126, 0.1578, 0.3696], ["Ba", "4e", 0.1096, 0.6318, 0.6602], ["Ba", "4e", 0.2637, 0.0825, 0.0563], ["Ba", "4e", 0.2682, 0.012, 0.5506], ["Ba", "4e", 0.3673, 0.6379, 0.4047], ["Ba", "4e", 0.4877, 0.6664, 0.9695], ["Sb", "4e", 0.2593, 0.2452, 0.2356], ["B", "4e", 0.0559, 0.0059, 0.7676], ["B", "4e", 0.2387, 0.7209, 0.0267], ["B", "4e", 0.4717, 0.5307, 0.7337], ["S", "4e", 0.0787, 0.0182, 0.2403], ["S", "4e", 0.0914, 0.0844, 0.7091], ["S", "4e", 0.1097, 0.2046, 0.0398], ["S", "4e", 0.1396, 0.7353, 0.392], ["S", "4e", 0.1629, 0.5482, 0.3447], ["S", "4e", 0.2283, 0.6359, 0.0308], ["S", "4e", 0.2628, 0.1521, 0.4109], ["S", "4e", 0.3375, 0.5554, 0.7299], ["S", "4e", 0.3498, 0.7414, 0.6571], ["S", "4e", 0.406, 0.2064, 0.1261], ["S", "4e", 0.4348, 0.4124, 0.3134], ["S", "4e", 0.492, 0.5495, 0.2059]], "relaxed_in": "r²SCAN0", "starting_structure": "a measured one from the Crystallography Open Database", "before_relaxation": {"space_group": "P2_1/c", "cell": {"a": 12.925, "b": 21.139, "c": 8.419, "beta": 101.74}, "sites": [["Ba", "4e", 0.0126, 0.159, 0.3737], ["Ba", "4e", 0.1091, 0.6313, 0.6559], ["Ba", "4e", 0.2638, 0.0829, 0.0563], ["Ba", "4e", 0.2687, 0.0124, 0.5466], ["Ba", "4e", 0.3694, 0.6373, 0.403], ["Ba", "4e", 0.4865, 0.667, 0.9672], ["Sb", "4e", 0.2602, 0.2471, 0.2368], ["B", "4e", 0.0562, 0.0051, 0.7679], ["B", "4e", 0.2359, 0.7206, 0.0245], ["B", "4e", 0.4715, 0.5309, 0.734], ["S", "4e", 0.0785, 0.0196, 0.2357], ["S", "4e", 0.0914, 0.0843, 0.7092], ["S", "4e", 0.1116, 0.2049, 0.0375], ["S", "4e", 0.1332, 0.7378, 0.3924], ["S", "4e", 0.1647, 0.5492, 0.3426], ["S", "4e", 0.2311, 0.6351, 0.0287], ["S", "4e", 0.2633, 0.1532, 0.4149], ["S", "4e", 0.3364, 0.5559, 0.7263], ["S", "4e", 0.3461, 0.7396, 0.6566], ["S", "4e", 0.4083, 0.2063, 0.1268], ["S", "4e", 0.4335, 0.4127, 0.3144], ["S", "4e", 0.4939, 0.5497, 0.2012]]}}, "values": {"volume_Å3_per_atom": 25.93, "density_g_per_cm3": 3.97, "formation_energy_eV_per_atom": -1.71, "band_gap_eV": 4.3, "least_direct_gap_eV": 4.31, "magnetic_order": "none"}, "measured": ["The calculation began from the structure of COD 4342932 (Li et al., Inorganic Chemistry, 2015, doi:10.1021/acs.inorgchem.5b00189)."], "notes_on_the_results": {"notes": ["Relaxed Ba₆SbB₃S₁₂: space group P2_1/c, 88 atoms in the primitive cell, 25.93 Å³ per atom, 3.97 g/cm³", "Neighbours: Ba1 has 9 S at 3.12 to 3.84 Å. Ba2 has 9 S (8 at 3.20 to 3.41 and 1 at 3.89 Å) [1 more S at 4.46 Å]. Ba3 and Ba6 have 9 S at 3.18 to 3.57 Å. Ba4 has 8 S at 3.17 to 3.36 Å. Ba5 has 9 S at 3.11 to 3.59 Å. Sb has 3 S (1 at 2.43, 1 at 2.44 and 1 at 2.47 Å) [SbS₃ trigonal pyramid]. B1, B2 and B3 have 3 S at 1.79 to 1.82 Å. S1, S2, S11 and S12 have 1 B at 1.81 to 1.82 Å and 4 Ba at 3.18 to 3.46 Å. S3, S7 and S10 have 1 Sb at 2.43 to 2.47 Å and 4 Ba at 3.19 to 3.53 Å. S4, S5, S6 and S8 have 1 B at 1.79 to 1.81 Å and 5 Ba at 3.12 to 3.84 Å. S9 has 1 B at 1.81 Å and 5 Ba (4 at 3.11 to 3.29 and 1 at 3.89 Å). The shortest Ba–B distance is 3.49 Å and Ba–Sb 3.77 Å.", "Formation energy: −1.710 eV per atom, from bcc Ba (space group Im-3m), rhombohedral Sb (space group R-3m), α-rhombohedral B (space group R-3m) and orthorhombic S₈ (space group Fddd).", "Magnetism: no moments.", "r²SCAN had relaxed the crystal to 26.06 Å³ per atom.", "Band gap (r²SCAN0): 4.30 eV, indirect, from a point near k = (0.21, 0, −0.29) to a point near k = (0.06, 0, −0.12). At their nearest, the two edges' k-points lie 0.13 Å⁻¹ apart. The least direct gap is 4.31 eV, at a point near k = (0.17, 0, −0.12). On this structure r²SCAN's gap is 2.86 eV, and direct. Here k is in the reciprocal axes of the conventional cell. r²SCAN0 is meant for wide gaps. In our tests, those that it put under 5 eV were 0.8 eV too wide on average."]}, "run_times": {"this_calculation": ["The learned potential PET-MAD, first guess at the structure, which DFT may not use (88 atoms): 20 s on 4 vCPUs (AMD EPYC).", "r²SCAN single point, 4 runs (88 atoms): from 18 s (4 k-points) to 58 s (24 k-points) on 16 vCPUs (AMD EPYC), summing to 2.7 min.", "r²SCAN relaxation (88 atoms, 6 k-points, 5 steps): 31 s on 16 vCPUs (AMD EPYC).", "r²SCAN0 relaxation (88 atoms, 4 k-points, 7 steps): 6.4 min on 32 vCPUs (AMD EPYC).", "r²SCAN single point with band energies, 3 runs (88 atoms, 6 k-points): from 36 s (bands at 11 k-points) to 2.3 min (bands at 47 k-points) on 16 vCPUs (AMD EPYC), summing to 4.4 min.", "r²SCAN0 single point with band energies (88 atoms, 3 k-points, bands at 3 k-points): 2.9 min on 32 vCPUs (AMD EPYC).", "Together these used 7.0 vCPU-hours."]}}